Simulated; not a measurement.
{"formula": "Bi2Te3", "space_group": "R-3m", "property": "sound speeds, the Debye temperature, and rough estimates of the thermal conductivity", "method": {"name": "Christoffel's equation for sound, starting from the crystal as relaxed in revPBE+D3", "program": "dft", "run_in": "revPBE+D3", "by_quantity": ["Debye temperature, longitudinal speed of sound, transverse speed of sound: revPBE+D3, from the elastic constants"], "in_general": "The elastic constants, from strained cells in the ground state's own method, give the speeds and the Debye temperature. Cahill's model gives the conductivity of a glass, and Slack's formula a rough one for the crystal, with no scattering calculated and the anharmonicity guessed from Poisson's ratio. In our test on 51 measured crystals, with r²SCAN's elastic constants, Slack's was typically off by a factor of 2.6, either way. The ground state's own program gives the stresses. Our own scripts fit the elastic constants to them, and apply the published formulas."}, "structure": {"cell": {"a": 4.352, "c": 30.057}, "sites": [["Bi", "6c", 0, 0, 0.4004], ["Te", "3a", 0, 0, 0], ["Te", "6c", 0, 0, 0.2084]], "relaxed_in": "revPBE+D3", "starting_structure": "a measured one from the Crystallography Open Database"}, "values": {"longitudinal_sound_speed_of_a_polycrystal_in_km/s": 3.07, "shear_sound_speed_of_a_polycrystal_in_km/s": 1.79, "Debye_mean_of_the_sound_speeds_in_km/s": 1.87, "highest_sound_speed_in_any_direction_in_km/s": 3.88, "lowest_sound_speed_in_any_direction_in_km/s": 1.28, "acoustic_impedance_of_a_polycrystal_in_MRayl": 24.8, "Debye_temperature_from_the_elastic_constants_in_K": 173, "least_lattice_thermal_conductivity_at_300_K_by_Cahill's_model_in_W/(m_K)": 0.35, "lattice_thermal_conductivity_at_300_K_by_Slack's_formula_in_W/(m_K)": 4.7}, "notes_on_the_results": {"notes": ["Sound, from the elastic constants by the DFT code's revPBE+D3: in a polycrystal 3.07 km/s lengthwise and 1.79 in shear, from a bulk modulus of 41.5 GPa, a shear modulus of 26.1 GPa and a density of 8.09 g/cm³. Its acoustic impedance is 24.8 MRayl.", "The three waves' speeds in km/s are 3.14, 2.72 and 1.28 along a; 2.65, 2.29 and 2.29 along c. Over all directions they range from 1.28 to 3.88.", "Debye temperature: 173 K, from a mean speed of 1.87 km/s, which is over the single crystal's directions and weights the slowest waves most.", "Cahill's model gives 0.35 W/(m K) at 300 K for the conductivity that its lattice would have as a glass, which is roughly the least that it could have.", "Slack's formula gives 4.7 W/(m K) at 300 K, for 5 atoms in the primitive cell and a Grüneisen parameter of 1.45, which is only guessed from Poisson's ratio, 0.24. No scattering of phonons was calculated."]}, "run_times": {"this_calculation": ["revPBE+D3 relaxation in a fixed cell for the elastic constants, 5 runs (5 atoms, 16×16×16 k-mesh): from 27 s (3 steps) to 3.2 min (4 steps) on 16 vCPUs (Intel Xeon), summing to 8.3 min.", "revPBE+D3 single point for the elastic constants (5 atoms, 16×16×16 k-mesh): 25 s on 16 vCPUs (Intel Xeon).", "Together these used 2.3 vCPU-hours."]}}